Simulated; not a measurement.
{"formula": "Tl2BiGaO4", "space_group": "Pmn2_1", "property": "band gap", "method": {"name": "HSE06, without phonons or spin–orbit coupling, but for the values that name the coupling", "program": "dft", "known_error": "In our tests on 150 semiconductors to which it gave 1 to 4 eV, HSE06 missed the measured gap by 0.3 eV on average, and was up to about 1 eV too narrow in ionic ones."}, "notes": ["The change that spin–orbit coupling makes to the gap is from HSE06 made self-consistent with it.", "In our tests on 16 gaps under 4 eV, HSE06 with the coupling was 0.2 eV narrower than measured on average, and it can be 1 eV narrower in an ionic crystal.", "Coordinates of k are in the reciprocal axes of the conventional cell."], "structure": {"cell": {"a": 7.617, "b": 7.716, "c": 5.149}, "sites": [["Tl", "4b", 0.2141, 0.1731, 0], ["Bi", "2a", 0, 0.6868, 0.0048], ["Ga", "2a", 0, 0.4096, 0.4824], ["O", "2a", 0, 0.4255, 0.1155], ["O", "2a", 0, 0.6424, 0.5937], ["O", "4b", 0.2038, 0.3045, 0.5761]], "relaxed_in": "r²SCAN+rVV10", "starting_structure": "a calculated one from the Alexandria database"}, "values": {"band_gap_eV": 2.19, "gap_type": "indirect", "valence_top_at": "zone-boundary point k = (0, 0.5, 0)", "conduction_bottom_at": "zone-boundary point k = (0, 0.5, 0.5)", "least_direct_gap_eV": 2.38, "least_direct_gap_at": "zone-boundary point k = (0, 0.5, 0)", "band_gap_with_spin_orbit_eV": 2.09, "least_direct_gap_with_spin_orbit_eV": 2.32}, "ground_state": {"method": "r²SCAN+rVV10", "program": "dft", "energy_above_hull_meV_per_atom": 76, "band_gap_eV": 1.73, "band_gap_with_spin_orbit_eV": 1.63, "magnetic_order": "none"}, "run_times": {"this_property": ["HSE06 single point with band energies, 2 runs (16 atoms): 8 s (16 k-points, bands at 1 k-point) and 52 s (45 k-points, bands at 8 k-points) on 16 vCPUs.", "HSE06+SOC single point with band energies (16 atoms, 16 k-points, bands at 1 k-point): 1.8 min on 32 vCPUs (Intel Xeon).", "Together these used 74 vCPU-minutes."]}}